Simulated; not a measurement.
{"formula": "YScMg14", "space_group": "P4/mmm", "property": "orbital make-up of the electronic states", "method": {"name": "r²SCAN, with Löwdin's projections of the states", "program": "our DFT code", "known_error": "In our tests on 61 crystals, our DFT code and VASP agreed within 0.05 eV on a centre and 1 point on a share nine times in ten, but another choice of orbitals often changes a share by 10 to 60% of itself, and typically moves a centre by 0.1 eV, or by 0.3 for an early metal's d and 0.7 for a metal's p."}, "notes": ["Our DFT code projects the states on free atoms' orbitals, made orthogonal by Löwdin's method, and our own script averages over energy, so counts and shares are approximate.", "A shell's centre is the mean energy of the middle 80% of its filled states, over all its element's atoms, and its marks are the means around their 10% and 90% points. Its count includes its share of the bonds, so a formally empty shell has one too.", "Energies are from the Fermi level, and states are counted down to −17 eV. A shell may have gaps between its marks, so its centre is a mean and needn't be a level. Weight in a distant band can pull a mark far out, and the centre too.", "Densities of states are of both spins, and are converged to about 5%, except beside narrow peaks and in dips. Those at the Fermi level are averaged over about 0.1 eV, so beside a steep edge they take in its tail.", "The d shells of Y and Sc are wide enough to take in part of the neighbours' states, so their weight in the filled states and at the Fermi level can be too high."], "caution": "Some of these results are doubtful; see the notes after them.", "values": {"filled_shells": {"Y 4d": {"electrons_per_atom": 3.2, "centre_eV": -1.26, "lower_mark_eV": -3.2, "upper_mark_eV": -0.2}, "Sc 3d": {"electrons_per_atom": 2.4, "centre_eV": -0.98, "lower_mark_eV": -2.7, "upper_mark_eV": -0.1}}, "states_at_the_fermi_level_per_eV_per_atom": 0.53, "mean_states_per_eV_per_atom_in_ranges_from_the_fermi_level": {"−1.5 to 0 eV": 0.49, "−0.3 to 0 eV": 0.42, "0 to 0.3 eV": 0.56, "0 to 1.5 eV": 0.55}, "shares_at_the_fermi_level_percent": {"Sc 3d": 24, "Y 4d": 20, "the rest": 56}, "states_at_the_fermi_level_per_eV_per_atom_of_its_element": {"Y 4d": 1.69, "Sc 3d": 2.06}}, "structure": {"cell": {"a": 6.895, "c": 7.803}, "sites": [["Y", "1a", 0, 0, 0], ["Sc", "1c", 0.5, 0.5, 0], ["Mg", "1b", 0, 0, 0.5], ["Mg", "1d", 0.5, 0.5, 0.5], ["Mg", "2e", 0, 0.5, 0.5], ["Mg", "2f", 0, 0.5, 0], ["Mg", "8r", 0.2544, 0.2544, 0.2592]], "relaxed_in": "r²SCAN", "starting_structure": "a calculated one from the Alexandria database"}, "ground_state": {"method": "r²SCAN", "program": "our DFT code", "energy_above_hull_meV_per_atom": 16, "magnetic_order": "none"}, "notes_on_the_results": {"notes": ["Within 1.5 eV of the Fermi level the density of states, per eV and atom and averaged over about 0.1 eV, is highest (0.64) at +1.40 eV. Within 1.5 eV of the Fermi level it is lowest (0.40) at −0.15 eV.", "The rest of the states lies in shells that aren't named, such as most elements' outer s, or in no orbital, as between the atoms. At the Fermi level it is so large that the named shells are a poor description. Most metals' empty p shells aren't projected on, so their neighbours' counts and shares take in part of that weight."]}, "run_times": {"this_property": ["Our DFT code, r²SCAN single point with density of states (16 atoms, 5×5×5 k-mesh, 900-point k-mesh for the density of states): 23 s on 16 vCPUs (AMD EPYC)."]}}